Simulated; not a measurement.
{"formula": "Ti4IrPd", "space_group": "P4/mmm", "property": "Mössbauer parameters", "of": {"nucleus": "193Ir"}, "method": {"name": "r²SCAN", "program": "dft", "known_error": "These runs use's own PAW data, which differ from the ground state's."}, "notes": ["Spin–orbit coupling is left out, which can move the gradients at and beside Ir. In our tests it moved some heavy elements' by next to nothing, and Bi's in Bi₂Se₃ by over half."], "values": {"sites": {"Ir": {"isomer_shift_mm_per_s": 1.41, "quadrupole_splitting_mm_per_s": -1.91, "Vzz_1e21_V_per_m2": -12.4, "asymmetry": 0, "Vzz_axis": "along c"}}}, "structure": {"cell": {"a": 3.06, "c": 9.987}, "sites": [["Ti", "2g", 0, 0, 0.3328], ["Ti", "2h", 0.5, 0.5, 0.1596], ["Ir", "1a", 0, 0, 0], ["Pd", "1d", 0.5, 0.5, 0.5]], "relaxed_in": "r²SCAN", "starting_structure": "a calculated one from the Open Quantum Materials Database"}, "ground_state": {"method": "r²SCAN", "program": "dft", "energy_above_hull_meV_per_atom": 6, "magnetic_order": "none"}, "notes_on_the_results": {"notes": ["The parameters are for atoms at rest. Velocities are for the γ ray of 73 keV. The splitting has the sign of eQVzz, for the ground level's tabulated quadrupole moment Q of +751 mb (Stone, IAEA, INDC(NDS)-0833, 2021).", "By Löwdin's projections in the DFT code, Ir's d orbitals hold 8.00 electrons, and dxy + dx²−y² − (dxz + dyz)/2 − dz² is +0.05, with z along the axis of Vzz. These counts move charge from anions to cations, so they compare only between sites with like neighbours, and to about 0.03 electron. A positive imbalance makes Vzz more positive, but uneven p orbitals, which aren't counted, often outweigh it.", "The isomer shift is against Ir metal, from the density at the nucleus by a straight line that is fitted to the measured shifts of 7 sites. So few sites make the known error itself unsure, and five of them are complex ions, which we calculated in salts of our own choice."]}, "run_times": {"this_property": ["r²SCAN single point with electric field gradients (6 atoms, 4,332 k-points): 41 s on 4 vCPUs (Intel Xeon).", "r²SCAN single point with electric field gradients on a coarser k-mesh as a check (6 atoms, 1,936 k-points): 32 s on 4 vCPUs (Intel Xeon).", "r²SCAN single point (6 atoms, 972 k-points): 18 s on 4 vCPUs (AMD EPYC).", "Together these used 6.1 vCPU-minutes."]}}